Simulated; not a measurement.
{"formula": "Ba3Pd4Ge4", "space_group": "Immm", "property": "optical response and colour of a metal", "method": {"name": "r²SCAN", "program": "dft", "known_error": "In our tests on 21 metals, its reflectance near 633 nm missed the measured one by 4 percentage points in the median, but by 19 to 28 in copper, TiN and AuAl₂, and in an earlier test by 38 in VN."}, "notes": ["The spectrum is that of independent particles, without local fields or spin–orbit coupling. The free electrons' damping isn't calculated, but taken as 0.1 eV. The transitions between bands are smeared by 0.1 eV, and their lifetimes, which would smooth peaks and dips, are left out.", "A reflectance is a flat surface's at normal incidence, and the colour is that of its mirror reflection in daylight. They and ε are means over polarisations. The film is free-standing and has that mean ε, and the sunlight is AM1.5G. The sphere is far smaller than the wavelength, and a value for a range is a mean over photon energy. The dip is the lowest clear local minimum from 390 to 750 nm, and its place is only rough.", "The lowest plasmon is taken as the first energy at which ε₁ rises through zero with an ε₂ under 2, or under 5 if that zero is sharp. The strongest peak of energy loss can lie far higher. Over 8 eV ε₁ often grazes zero, so the plasmon can be many eV wide, and another zero could have counted. Its energy hasn't been tested against measurement."], "values": {"unscreened_plasma_energy_of_free_electrons_eV": 3.35, "least_unscreened_plasma_energy_over_polarisations_eV": 2.56, "polarisation_of_plasmon_and_onset": "along a", "lowest_plasmon_eV": 11.84, "interband_onset_eV": null, "reflectance_percent": {"450 nm": 31, "550 nm": 52, "633 nm": 57, "650 nm": 57}, "permittivity_at_633_nm": {"ε1": -5.1, "ε2": 9.3}, "dip_in_reflectance": {"wavelength_nm": 440, "reflectance_percent": 30}, "interband_ε2": {"0.5 eV": 37, "0.75 eV": 26, "1 eV": 37, "1.25 eV": 28, "1.5 eV": 18, "2 eV": 8.7, "3 eV": 7.2, "5 eV": 5.9}, "plasmonic_quality_−ε1/ε2_at_633_nm": 0.55, "colour_CIELAB": {"L*": 77, "a*": -1, "b*": 20, "C*": 20}, "sunlight_absorbed_by_an_opaque_piece_percent": 45, "daylight_through_a_10_nm_film_percent": 49, "width_of_hyperbolic_range_eV": 0.0, "absorption_of_a_small_sphere_in_water_um2_per_um3": {"400 to 700 nm": 28, "700 to 1350 nm": 7.5}, "mean_interband_ε2_from_800_to_2500_nm": 28}, "structure": {"cell": {"a": 4.482, "b": 4.668, "c": 25.175}, "sites": [["Ba", "2a", 0, 0, 0], ["Ba", "4j", 0.5, 0, 0.1466], ["Pd", "4i", 0, 0, 0.2475], ["Pd", "4j", 0.5, 0, 0.3983], ["Ge", "4i", 0, 0, 0.4511], ["Ge", "4j", 0.5, 0, 0.2951]], "relaxed_in": "r²SCAN", "starting_structure": "a calculated one from the Open Quantum Materials Database"}, "ground_state": {"method": "r²SCAN", "program": "dft", "energy_above_hull_meV_per_atom": 51, "magnetic_order": "none"}, "notes_on_the_results": {"notes": ["The free electrons' plasma energy is 3.35 eV (4.0 along a, 3.3 along b and 2.6 along c). The plasmon is given for light polarised along a, where the crystal conducts best. That polarisation's ε₁ first rises through zero at 2.69 eV, but with an ε₂ of 4.7 that is too damped to count as a plasmon. With such a loss a zero counts only if its width is under a fifth of its energy, and this one's width is 0.64 eV. The lowest zero that is sharp, or has little loss, is the plasmon at 11.84 eV.", "Up to 8 eV, the mean ε₂ of the transitions between bands has local peaks of 37 at 1.0 eV and 8.0 at 4.1 eV. For light polarised along a, the ε₂ of the transitions between bands is already over 1 at 0.3 eV, the lowest energy that is looked at, so no onset is given. A clear window, in which it stays under 1 just above the plasmon, is looked for only where the plasmon lies under 5 eV.", "At 633 nm, by axis, ε is −6.7 + 11i along a, 5.5 + 9.0i along b and −14 + 8.0i along c. Depending on the polarisation, it reflects 60% along a, 34% along b and 79% along c, a contrast of 45 points.", "Between 0.5 and 5 eV, a small sphere of it in water absorbs with its most prominent peak at 2.60 eV, where its cross-section for each volume is 46 μm² per μm³ and ε is −2.6 + 3.6i for the polarisation that absorbs most. By 5 eV that cross-section has risen further, to 64. The sphere's plasmon needs ε₁ near −3.5 and a small ε₂.", "From 4.75 eV to 6.35 eV, ε₁ is negative for one polarisation and positive for another, and that is the widest of several such stretches. But to count as hyperbolic it has to be larger in size than ε₂ in both, and no such range is 0.05 eV wide. Within that stretch it comes nearest at 5.10 eV, where ε is 0.25 + 6.2i along a, 1.1 + 5.6i along b and −1.2 + 5.8i along c."]}, "run_times": {"this_property": ["r²SCAN single point with independent-particle optics (11 atoms, 240 k-points, 192 bands, k·p interpolation between the k-points): 3.8 min on 4 vCPUs (AMD EPYC)."]}}